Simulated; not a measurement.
{"formula": "LiAlTe2", "space_group": "I-42d", "property": "lattice thermal conductivity", "of": {"temperature_K": 600}, "method": {"name": "the phonons' Boltzmann equation with three-phonon, four-phonon and isotope scattering, and wave-like tunnelling between branches, on forces from r²SCAN+rVV10", "program": "The DFT code, phono3py 4.13 and FourPhonon 1.3, with our own scripts for the force constants", "known_error": "In our tests near 300 K, some in PBEsol, crystals that were too anharmonic for this method or had imaginary modes came out at 0.3 to 4 times the measured value."}, "notes": ["Wavevectors q are in the reciprocal axes of the conventional cell.", "The values leave out spin–orbit coupling.", "The remaining notes are on the crystal's structure and ground state.", "The gap in r²SCAN+rVV10 is typically 20 to 30% too narrow, by our tests.", "With spin–orbit coupling a gap in r²SCAN+rVV10 is usually too narrow, so it needn't be nearer the real one than the gap without."], "caution": "Some of these results are doubtful; see the notes after them.", "structure": {"cell": {"a": 6.35, "c": 11.766}, "sites": [["Li", "4a", 0, 0, 0], ["Al", "4b", 0, 0, 0.5], ["Te", "8d", 0.2669, 0.25, 0.125]], "relaxed_in": "r²SCAN+rVV10", "starting_structure": "a measured one from the Crystallography Open Database"}, "values": {"conductivity_W_per_m_K": null}, "ground_state": {"method": "r²SCAN+rVV10", "program": "dft", "energy_above_hull_meV_per_atom": 0, "magnetic_order": "none"}, "notes_on_the_results": {"notes": ["The conductivity isn't settled, since in displacements as large as thermal motion's at 600 K the cubic forces are 30.3% of the harmonic ones, and we trust force constants of the lattice at rest only up to 30%. Its phonons' widths are on average 3.2% of their frequencies. The fitted force constants give no imaginary phonon.", "The solution itself came to 2.74 W/(m K), as a mean over directions. That and the figures below may be far off, and count as no values. In our tests, crystals that were too anharmonic mostly came out at 0.4 to 0.9 times their measured conductivities, but CuI at 4 times. The force constants were fitted to the forces in 140 randomly displaced supercells, with Born charges found by perturbation theory with r²SCAN.", "By direction, the solution came to 2.47 W/(m K) in the plane of a and b, and 3.28 along c.", "The heat capacity is 1.36 MJ/(m³ K). In displacements as large as classical thermal motion's, the cubic forces are 30% of the harmonic ones. The strongest bonds set that figure, which says little of a loosely held atom. Over all the modes, most of which carry little heat, the phonons' widths are on average 3.2% of their frequencies, and would be 1.2% without four-phonon scattering. Four-phonon collisions make 26% of the scattering of those that carry the heat.", "Half of the heat is carried by phonons below 32 cm⁻¹, and nine tenths below 80, in a spectrum that reaches 368 and whose widest gap runs from 147 to 278. Half is carried by free paths of over 37 nm, in modes that hold 1.4% of the heat capacity. Half is carried by phonons that are faster than 1.6 km/s, and half by those that live longer than 19 ps. These medians follow whichever modes still carry the heat, so more scattering can raise them.", "By frequency, in steps of 10 cm⁻¹ from zero, the shares of the heat are 3, 25, 17, 18, 6, 5, 7, 8, 4 and 3%, with 3% above 100. By branch, counted from the lowest at each wavevector, the first 6 carry 26, 29, 14, 3, 5 and 4%, and the other 18 together 18%.", "These are the 8 modes with the largest shares of the heat on this mesh of 1,210 wavevectors, each with its number of equivalent wavevectors, its frequency, speed and lifetime, and their joint share: branch 2 at q = (1/11, 0, 0), ×4, 11 cm⁻¹, 2.2 km/s, 210 ps, 3.8%; branch 2 at q = (1/11, 0, 1/5), ×8, 16 cm⁻¹, 2.1 km/s, 87 ps, 2.9%; branch 1 at q = (1/11, 0, 0), ×4, 8 cm⁻¹, 1.7 km/s, 250 ps, 2.8%; branch 3 at q = (1/11, 0, 1/5), ×8, 27 cm⁻¹, 3.5 km/s, 28 ps, 2.5%; branch 3 at q = (1/11, 0, 0), ×4, 16 cm⁻¹, 3.3 km/s, 56 ps, 2.3%; branch 1 at q = (0, 0, 1/5), ×2, 13 cm⁻¹, 2.2 km/s, 160 ps, 1.8%; branch 2 at q = (0, 0, 1/5), ×2, 13 cm⁻¹, 2.2 km/s, 160 ps, 1.8%; branch 2 at q = (1/11, 1/11, 0), ×4, 16 cm⁻¹, 2.3 km/s, 99 ps, 1.7%. The modes nearest Γ also stand for the longer waves that the mesh misses, so their shares, and those of the lowest frequencies, depend on the mesh. The four-phonon rates are sampled at random, so the lifetime and share of a mode that is scattered mostly that way can be far off.", "It would be 39% higher without four-phonon scattering, 2% higher with one isotope of each element, and the same by relaxation times, which treat every collision as resisting the flow. Tunnelling between modes gives 4% of it, or 0.12 W/(m K), which is left out of the shares of the heat above. Our own correction for the longest sound waves, which phono3py's mesh samples poorly, gives 11% of the conductivity. In grains of 100 nm, whose walls scatter every phonon, it is 1.82 W/(m K), or 66% as much. That includes 0.12 W/(m K) of tunnelling, which was calculated again with the walls' scattering added to the modes' widths. Of the heat in those grains, tunnelling aside, half is carried below 42 cm⁻¹ and nine tenths below 87, and the lowest three branches carry 57%. With tunnelling, the conductivity within such a grain is 1.66 W/(m K) along a, 1.66 along b and 2.15 along c. Tunnelling isn't calculated again for the mean values without four-phonon scattering and with one isotope of each element, but is held at 0.12 W/(m K).", "By the fitted force constants, the lowest optical mode at Γ is 53 cm⁻¹, with 94% of its kinetic energy on Te; and the lowest mode of the waves that double the cell, at q = (1/2, 0, 1/2), is 35 cm⁻¹, with 89% of its kinetic energy on Te. Under 40 cm⁻¹ the fit can be off by tens of cm⁻¹, and can hide a weak instability. A mode can be low because its atoms are heavy, so these shares needn't show which atom is held most loosely.", "A separate calculation of its harmonic spectrum, by frozen waves, found no imaginary mode at its own wavevectors."]}, "run_times": {"this_property": ["Drawing of randomly displaced supercells: 1 s on 4 vCPUs (AMD EPYC).", "r²SCAN+rVV10 single point, 128 runs: from 6 s (24 atoms, 12 k-points) to 29 s (32 atoms, 12 k-points) on 16 vCPUs (AMD EPYC), summing to 24 min.", "r²SCAN+rVV10 single point, 16 runs (24 atoms, 9 k-points): 17 to 22 s each on 4 vCPUs (AMD EPYC), summing to 5.2 min.", "r²SCAN DFPT permittivity and Born charges with their ground state (8 atoms, 75 k-points, further k-points of its own for the field's response): 39 s on 4 vCPUs (Intel Xeon Platinum 8488C).", "phono3py and FourPhonon, phonon Boltzmann transport with three-phonon scattering and randomly sampled four-phonon processes, after a fit of force constants to given forces (8 atoms, 1,210 three-phonon q-points): 3.2 min on 16 vCPUs (AMD EPYC).", "Together these used 7.7 vCPU-hours."]}}